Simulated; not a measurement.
{"formula": "Pr5Si3N9", "space_group": "Cmce", "property": "electric field gradients and quadrupole couplings", "method": {"name": "r²SCAN", "program": "our DFT code", "known_error": "In our tests on 74 crystals, 83 quadrupole couplings of various elements lay typically 10% from the measured ones, and within 25% four times in five, though small ones can be far off."}, "notes": ["The gradients are for atoms at rest. Vzz is the tensor's principal value of largest size. A coupling is the size of eQVzz/h, for the isotope's tabulated quadrupole moment Q (Stone, IAEA, INDC(NDS)-0833, 2021). A site's number counts its element's sites in the structure's order.", "Any hyperfine field from the 4f moments of Pr is left out.", "The remaining notes are on the crystal's structure and ground state.", "Pr is calculated as trivalent, with its 4f electrons held in the core, so their moment and levels are left out. Its PAW file is pslibrary's, regenerated with an added f projector that was set by agreement with VASP.", "The gap in r²SCAN is usually too narrow, but the 4f levels that are left out, above all Pr's and Tb's, can really lie inside a wide gap, and make the real one narrower still."], "caution": "Some of these results are doubtful; see the notes after them.", "values": {"sites": {"Pr1": {"Vzz_1e21_V_per_m2": null}, "Pr2": {"Vzz_1e21_V_per_m2": null}, "Pr3": {"Vzz_1e21_V_per_m2": null}, "Pr4": {"Vzz_1e21_V_per_m2": null}, "Si1": {"Vzz_1e21_V_per_m2": -2.9, "asymmetry": 0.45}, "Si2": {"Vzz_1e21_V_per_m2": -2.56, "asymmetry": 0.61}, "Si3": {"Vzz_1e21_V_per_m2": -1.98, "asymmetry": 0.44}, "N1": {"Vzz_1e21_V_per_m2": 0.78, "asymmetry": 0.45, "Vzz_axis": "along a", "isotope": "14N", "quadrupole_coupling_size_MHz": 0.383, "highest_NQR_line_MHz": 0.331}, "N2": {"Vzz_1e21_V_per_m2": -0.66, "asymmetry": 0.58, "Vzz_axis": "at 29° to its shortest bond (to Si)", "isotope": "14N", "quadrupole_coupling_size_MHz": 0.326, "highest_NQR_line_MHz": 0.291}, "N3": {"Vzz_1e21_V_per_m2": 1.57, "asymmetry": 0.95, "Vzz_axis": "at 15° to its shortest bond (to Si)", "isotope": "14N", "quadrupole_coupling_size_MHz": 0.777, "highest_NQR_line_MHz": 0.768}, "N4": {"Vzz_1e21_V_per_m2": 1.82, "asymmetry": 0.49, "Vzz_axis": "at 37° to its shortest bond (to Si)", "isotope": "14N", "quadrupole_coupling_size_MHz": 0.898, "highest_NQR_line_MHz": 0.783}, "N5": {"Vzz_1e21_V_per_m2": 1.23, "asymmetry": 0.62, "Vzz_axis": "at 85° to its shortest bond (to Si)", "isotope": "14N", "quadrupole_coupling_size_MHz": 0.607, "highest_NQR_line_MHz": 0.55}, "N6": {"Vzz_1e21_V_per_m2": 1.33, "asymmetry": 0.24, "Vzz_axis": "at 43° to its shortest bond (to Si)", "isotope": "14N", "quadrupole_coupling_size_MHz": 0.658, "highest_NQR_line_MHz": 0.533}}}, "structure": {"cell": {"a": 10.598, "b": 11.341, "c": 15.949}, "sites": [["Pr", "8d", 0.2059, 0, 0], ["Pr", "8f", 0, 0.0059, 0.388], ["Pr", "8f", 0, 0.0134, 0.8347], ["Pr", "16g", 0.2101, 0.2423, 0.6307], ["Si", "8e", 0.25, 0.0367, 0.25], ["Si", "8f", 0, 0.226, 0.2744], ["Si", "8f", 0, 0.2397, 0.4826], ["N", "8f", 0, 0.1359, 0.0471], ["N", "8f", 0, 0.1598, 0.7048], ["N", "8f", 0, 0.2251, 0.8763], ["N", "16g", 0.125, 0.133, 0.2584], ["N", "16g", 0.1314, 0.1471, 0.4985], ["N", "16g", 0.2376, 0.0347, 0.8456]], "relaxed_in": "r²SCAN", "starting_structure": "a measured one from the Crystallography Open Database"}, "ground_state": {"method": "r²SCAN", "program": "our DFT code", "energy_above_hull_meV_per_atom": 0, "magnetic_order_without_4f_moments": "none"}, "notes_on_the_results": {"notes": ["In 10²¹ V/m², Vzz comes out as +10.7 (asymmetry 0.15) at Pr1, −17.7 (asymmetry 0.37) at Pr2, +18.9 (asymmetry 0.03) at Pr3 and −12.3 (asymmetry 0.36) at Pr4. That isn't given as a value, since the 4f electrons are frozen as a round shell, which leaves out their own gradient.", "By Löwdin's projections, N3's p orbital along the axis of Vzz holds 1.43 electrons, and the two across it 1.54 each on average; N4's p orbital along the axis of Vzz holds 1.45 electrons, and the two across it 1.54 each on average; N6's p orbital along the axis of Vzz holds 1.43 electrons, and the two across it 1.47 each on average. These counts move charge from anions to cations, so they compare only between sites with like neighbours, and to about 0.03 electron. In our tests an imbalance of under 0.2 electron followed the gradient poorly.", "Where the asymmetry is near 1, Vzz's sign and axis say little."]}, "run_times": {"this_property": ["Our DFT code, r²SCAN single point with electric field gradients (68 atoms, 48 k-points): 39 s on 16 vCPUs (AMD EPYC).", "Our DFT code, r²SCAN single point (68 atoms, 48 k-points): 51 s on 16 vCPUs (AMD EPYC).", "Together these used 24 vCPU-minutes."]}}